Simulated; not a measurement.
{"formula": "Y4CoIn3", "space_group": "P4/mmm", "property": "magnetic moments under pressure", "method": {"name": "r²SCAN, from cells of slightly less and more volume with the shape and atoms relaxed, at 0 K", "program": "dft", "known_error": "In our tests of r²SCAN on three strongly magnetic metals, the net moment's fall with pressure was within 12% of the measured one in two of them, but three times too small in YFe₂, and in 29 crystals whose d ln m/d ln V was 1 or more, another meta-GGA found no magnetic order in half, and typically differed by a factor of two in the rest."}, "notes": ["The remaining notes are on the crystal's structure and ground state.", "r²SCAN puts the magnetic metals Cr, Fe and Co too low in energy beside many of their compounds, so one that has been made can seem unstable, most of all where that element is among its competing phases.", "r²SCAN can give a metal moments that are too large, or that the real one lacks, and can choose the wrong order."], "values": {"log_moment_slope_with_log_volume": 0.52, "hydrostatic_bulk_modulus_GPa": 64.7}, "structure": {"cell": {"a": 3.519, "c": 16.035}, "sites": [["Y", "2g", 0, 0, 0.1016], ["Y", "2g", 0, 0, 0.3663], ["Co", "1c", 0.5, 0.5, 0], ["In", "1d", 0.5, 0.5, 0.5], ["In", "2h", 0.5, 0.5, 0.2342]], "relaxed_in": "r²SCAN", "starting_structure": "a calculated one from the Alexandria database"}, "ground_state": {"method": "r²SCAN", "program": "dft", "energy_above_hull_meV_per_atom": 16, "magnetic_order": "ferromagnetic"}, "notes_on_the_results": {"notes": ["With 2% less and more volume (steps of 0.02 in ln V), and the shape and atoms relaxed, in the same magnetic order, the pressure changes by +1.35 and −1.24 GPa, which is a bulk modulus of 64.7 GPa. Each 1% of volume changes a by 0.34% and c by 0.32%.", "The integral of the spin density's size, which is 0.39 μB per atom, changes by −1.04% when squeezed and by +1.04% when stretched, so d ln m/d ln V is 0.52. The net moment changes by −0.022 and +0.021 μB per formula unit."]}, "run_times": {"this_property": ["r²SCAN relaxation in a fixed cell, 7 runs (8 atoms, 484 k-points, spin-polarised): from 9 s (1 step) to 23 s (3 steps) on 16 vCPUs (AMD EPYC), summing to 1.9 min."]}}